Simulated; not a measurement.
{"material": "Rh(001) on In₂O₃(110) (bixbyite structure)", "family": "metal films on oxides and halides", "design": {"metal": "Rh(001)", "substrate": "In2O3(110)"}, "interface": "Rh(001) on In₂O₃(110) (bixbyite structure)", "metal_structure": "fcc", "model": "A clean film on a clean face, at 0 K. It is strained to a common cell with at least six of its atoms to a layer, and never to a smaller one or a multiple of that, even where the two lattices match, so it usually meets the face at many different sites. The work of adhesion is the work to part them, or twice the metal's surface energy if that is less. The contact angle follows from it by the Young–Dupré equation.", "method": "r²SCAN+rVV10 with PAW at 450 eV, in the DFT code. The learned potential PET-MAD searched for the face's reconstruction and the film's placing, and DFT relaxed the lowest that it found, with the ceramic's lower half held and the film's outer layers rigid. There is no dipole correction. Each material's crystal and surface energy, and an insulator's band edges, were calculated once beforehand, and aren't among this design's timed runs.", "check_against_measurements": {"summary": "The work of adhesion was compared with published wetting, mostly read at second hand (Harding 1970, Ogino 1973, Li 1992, Gladkikh 2015, and others). Nearly all is of liquid drops, whose works were divided by 0.78, the median ratio of the liquids' measured tensions to the calculated surface energies. On 46 pairs, changes were 0.73 J/m² off, against 0.84 for predicting none, but changes of substrate alone were no better than predicting none, and Fe, Co and Ni on silica came out about 1 J/m² too low. So the least change is supported only for a change of metal. A single contact angle, fitted to all pairs, does better, at 0.60. Pairs that reacted in the laboratory were left out, though some are allowed here, such as Ti on MgO. The angle was not scored, and the height and the barrier are unchecked. Three pairs that were found later, on Y₂O₃ and BaTiO₃, were missed by 0.4 to 0.6 J/m², and leave those figures nearly as they are. Only 16 of the listed crystals were compared, so the rest are unchecked, as are films of Sb, Bi and compounds.", "properties": {"work of adhesion": {"bar": "missed, with an error in a change of 0.73 J/m² where at most 0.45 was allowed, and 73% of signs right where 80% were needed", "least_change_taken_as_resolved": "0.8 J/m²"}}, "failed": {"a work of adhesion's change between two substrates": "an error in a change of 0.68 J/m², against a bar of 0.45 and 0.60 for predicting no change"}}, "warnings": ["A barrier below about 1 eV may be no barrier at all, since r²SCAN's Fermi level stops near its own conduction edge, which lies up to 0.8 eV below HSE06's."], "caution": "Some of these results are doubtful; see the notes after them.", "work_of_adhesion_J_per_m2": 2.16, "work_to_part_J_per_m2": 2.16, "work_to_part_before_sides_relax_J_per_m2": 3.05, "work_to_part_by_PET_MAD_J_per_m2": 1.52, "contact_angle_degrees": 107, "metal_surface_energy_J_per_m2": 3.08, "ceramic_surface_energy_mean_of_both_faces_J_per_m2": 1.53, "first_layer_above_highest_ceramic_atom_angstrom": 1.57, "first_layer_to_nearest_ceramic_atom": {"Rh–O": {"least_angstrom": 2.01, "mean_angstrom": 2.44}, "Rh–In": {"least_angstrom": 2.53, "mean_angstrom": 2.79}}, "area_angstrom2": 145.1, "film_principal_strains": [0.0415, 0.0218], "angle_as_laid_between_film_shortest_in_plane_bond_and_face_shortest_repeat_degrees": 18.4, "k_mesh": [3, 2, 1], "electron_barrier_with_HSE06_edges_eV": -0.07, "ceramic_HSE06_gap_on_its_mesh_eV": 2.65, "barrier_range_over_the_middle_atoms_eV": 0.45, "barrier_definition": "The bulk's HSE06 conduction edge, lined up on the electrostatic potential at the slab's middle atoms, less the slab's r²SCAN+rVV10 Fermi level. The range is the span of those atoms' line-ups. That span is between single sites of a thin, relaxed slab, and isn't the mean's error. In 101 test designs the innermost atoms alone moved the mean by at most about 0.25 eV.", "bulk_HSE06_and_r2SCAN_edges_seconds_on_16_CPUs": 905, "structure_relaxed_by_PET_MAD": {"cell_angstrom": [[8.772, 0.0, 0.0], [2.924, 16.54, 0.0], [0.0, 0.0, 31.535]], "elements": ["O", "O", "O", "O", "In", "In", "O", "O", "In", "In", "In", "In", "O", "O", "In", "In", "O", "O", "O", "O", "In", "In", "O", "O", "O", "O", "O", "O", "In", "In", "In", "In", "O", "O", "O", "O", "O", "O", "In", "In", "O", "O", "O", "O", "In", "In", "O", "O", "In", "In", "In", "In", "O", "O", "In", "In", "O", "O", "O", "O", "In", "In", "O", "O", "O", "O", "O", "O", "In", "In", "In", "In", "O", "O", "O", "O", "O", "O", "In", "In", "O", "O", "O", "O", "In", "In", "O", "O", "In", "In", "In", "In", "O", "O", "In", "In", "O", "O", "O", "O", "In", "In", "O", "O", "O", "O", "O", "O", "In", "In", "In", "In", "O", "O", "O", "O", "O", "O", "In", "In", "O", "O", "O", "O", "In", "In", "O", "O", "In", "In", "In", "In", "O", "O", "In", "In", "O", "O", "O", "O", "In", "In", "O", "O", "O", "O", "O", "O", "In", "In", "In", "In", "O", "O", "O", "O", "O", "O", "In", "In", "Rh", "Rh", "Rh", "Rh", "Rh", "Rh", "Rh", "Rh", "Rh", "Rh", "Rh", "Rh", "Rh", "Rh", "Rh", "Rh", "Rh", "Rh", "Rh", "Rh", "Rh", "Rh", "Rh", "Rh", "Rh", "Rh", "Rh", "Rh", "Rh", "Rh", "Rh", "Rh", "Rh", "Rh", "Rh", "Rh", "Rh", "Rh", "Rh", "Rh", "Rh", "Rh", "Rh", "Rh", "Rh", "Rh", "Rh", "Rh", "Rh", "Rh", "Rh", "Rh", "Rh", "Rh", "Rh", "Rh", "Rh", "Rh", "Rh", "Rh", "Rh", "Rh", "Rh", "Rh", "Rh", "Rh", "Rh", "Rh", "Rh", "Rh", "Rh", "Rh", "Rh", "Rh", "Rh", "Rh"], "positions_angstrom": [[6.474, 0.1, 5.5], [3.55, 8.37, 5.5], [3.742, 2.054, 5.558], [9.59, 10.324, 5.558], [1.669, 1.827, 5.794], [7.517, 10.097, 5.794], [6.102, 5.756, 5.714], [3.178, 14.026, 5.714], [7.3, 16.518, 5.914], [10.224, 8.248, 5.914], [7.316, 4.133, 5.922], [4.392, 12.403, 5.922], [8.435, 2.392, 5.707], [5.511, 10.662, 5.707], [4.131, 6.4, 6.093], [9.979, 14.67, 6.093], [2.006, 6.178, 6.046], [7.853, 14.448, 6.046], [8.055, 8.102, 6.023], [5.131, 16.372, 6.023], [7.132, 1.166, 7.237], [4.208, 9.436, 7.237], [8.353, 5.175, 7.426], [5.429, 13.445, 7.426], [1.941, 2.932, 7.524], [7.789, 11.202, 7.524], [6.291, 3.176, 7.482], [3.367, 11.446, 7.482], [4.176, 2.817, 7.577], [10.024, 11.087, 7.577], [7.106, 6.943, 7.495], [4.182, 15.213, 7.495], [3.883, 4.915, 7.729], [9.731, 13.185, 7.729], [5.008, 0.78, 7.808], [2.084, 9.05, 7.808], [5.048, 7.526, 7.733], [10.895, 15.795, 7.733], [1.675, 5.075, 7.827], [7.523, 13.345, 7.827], [4.986, 16.536, 9.02], [7.91, 8.266, 9.02], [8.08, 1.842, 9.082], [5.156, 10.112, 9.082], [7.514, 3.982, 9.168], [4.59, 12.252, 9.168], [2.256, 6.555, 9.336], [8.103, 14.825, 9.336], [1.457, 2.078, 9.428], [7.304, 10.348, 9.428], [4.402, 6.202, 9.388], [10.25, 14.472, 9.388], [6.542, 5.849, 9.417], [3.618, 14.119, 9.417], [4.179, 0.147, 9.639], [10.027, 8.417, 9.639], [3.604, 2.296, 9.661], [9.452, 10.566, 9.661], [0.834, 4.162, 9.713], [6.682, 12.432, 9.713], [7.118, 7.364, 10.9], [4.194, 15.634, 10.9], [3.786, 4.893, 11.02], [9.634, 13.163, 11.02], [6.711, 3.374, 11.035], [3.787, 11.644, 11.035], [4.91, 7.481, 11.066], [10.757, 15.751, 11.066], [7.508, 1.314, 11.177], [4.584, 9.584, 11.177], [1.66, 5.449, 11.177], [7.508, 13.719, 11.177], [5.421, 0.905, 11.279], [2.497, 9.175, 11.279], [0.954, 1.244, 11.336], [6.802, 9.514, 11.336], [9.199, 7.261, 11.34], [6.275, 15.531, 11.34], [4.584, 2.961, 11.419], [10.432, 11.231, 11.419], [9.48, 4.242, 12.682], [6.545, 12.504, 12.669], [6.806, 6.224, 12.71], [3.887, 14.504, 12.707], [4.581, 6.065, 12.715], [10.438, 14.337, 12.709], [3.37, 1.923, 12.959], [9.195, 10.192, 12.936], [7.325, 4.123, 12.974], [4.389, 12.404, 12.967], [4.401, 0.003, 12.954], [1.46, 8.277, 12.954], [2.494, 6.366, 13.055], [8.354, 14.627, 13.048], [1.28, 2.197, 13.221], [7.109, 10.452, 13.225], [7.836, 2.021, 13.246], [4.9, 10.298, 13.245], [5.174, 4.031, 13.356], [2.24, 12.301, 13.34], [1.268, 5.321, 14.529], [7.121, 13.552, 14.498], [5.441, 1.017, 14.641], [2.469, 9.303, 14.614], [4.872, 7.004, 14.63], [10.752, 15.282, 14.618], [9.198, 7.351, 14.68], [6.304, 15.607, 14.648], [7.106, 6.925, 14.729], [4.204, 15.25, 14.72], [4.204, 2.843, 14.799], [10.01, 11.114, 14.774], [0.994, 0.822, 14.931], [6.801, 9.034, 14.917], [7.922, 4.836, 14.962], [4.985, 13.163, 14.943], [2.099, 3.426, 14.978], [7.892, 11.624, 14.983], [7.542, 0.872, 14.993], [4.568, 9.14, 14.97], [4.94, 4.108, 16.464], [10.809, 12.383, 16.366], [2.256, 6.047, 16.361], [8.133, 14.186, 16.3], [1.608, 8.174, 16.306], [7.513, 16.375, 16.271], [8.095, 2.322, 16.548], [5.149, 10.642, 16.494], [4.394, 6.22, 16.616], [10.248, 14.435, 16.579], [1.478, 2.221, 16.628], [7.292, 10.303, 16.624], [3.588, 1.692, 16.617], [9.437, 10.02, 16.652], [7.096, 4.177, 16.836], [4.175, 12.532, 16.786], [6.524, 6.361, 16.747], [3.606, 14.74, 16.792], [3.705, 8.279, 16.857], [6.704, -0.086, 16.898], [4.245, 2.934, 18.195], [10.011, 11.439, 18.197], [1.01, 1.019, 18.349], [6.599, 8.984, 18.264], [9.438, 7.623, 18.231], [6.657, 15.76, 18.085], [2.23, 3.65, 18.235], [7.804, 11.61, 18.294], [1.62, 5.683, 18.344], [7.379, 13.723, 18.228], [7.605, 1.078, 18.353], [4.532, 9.535, 18.264], [8.357, 5.015, 18.355], [5.322, 13.233, 18.476], [4.321, 6.225, 18.891], [9.789, 13.618, 18.789], [6.389, 2.916, 18.58], [3.452, 11.424, 18.563], [7.38, 7.01, 18.499], [4.606, 15.505, 18.439], [17.251, 13.895, 20.568], [16.333, 11.28, 20.384], [15.357, 8.756, 20.431], [14.42, 6.026, 20.411], [13.491, 3.411, 20.695], [12.608, 0.8, 20.477], [14.595, 14.728, 20.673], [13.485, 12.115, 20.153], [12.719, 9.465, 20.734], [11.854, 6.855, 20.391], [10.905, 4.133, 20.453], [9.967, 1.604, 20.421], [11.954, 15.615, 20.648], [11.006, 13.098, 20.504], [10.159, 10.375, 20.631], [18.079, 7.816, 20.4], [17.036, 5.089, 20.445], [16.049, 2.603, 20.517], [18.15, 16.497, 20.569], [18.98, 14.754, 22.389], [18.045, 12.094, 22.343], [17.121, 9.49, 22.274], [16.206, 6.91, 22.222], [15.294, 4.389, 22.323], [14.344, 1.637, 22.344], [16.368, 15.585, 22.332], [15.451, 12.926, 22.263], [14.549, 10.452, 22.276], [13.647, 7.749, 22.335], [12.62, 5.149, 22.34], [11.718, 2.457, 22.31], [13.743, 16.487, 22.336], [12.811, 13.836, 22.315], [11.936, 11.37, 22.26], [10.955, 8.503, 22.317], [10.064, 5.977, 22.235], [9.116, 3.375, 22.268], [8.176, 0.868, 22.316], [17.206, 13.859, 24.14], [16.283, 11.248, 24.14], [15.36, 8.636, 24.14], [14.436, 6.024, 24.14], [13.513, 3.413, 24.14], [12.59, 0.801, 24.14], [14.59, 14.73, 24.14], [13.667, 12.118, 24.14], [12.744, 9.506, 24.14], [11.82, 6.895, 24.14], [10.897, 4.283, 24.14], [9.974, 1.672, 24.14], [11.974, 15.6, 24.14], [11.051, 12.989, 24.14], [10.128, 10.377, 24.14], [17.976, 7.766, 24.14], [17.053, 5.154, 24.14], [16.129, 2.542, 24.14], [18.13, 16.471, 24.14], [18.976, 14.73, 26.035], [18.053, 12.118, 26.035], [17.13, 9.506, 26.035], [16.206, 6.895, 26.035], [15.283, 4.283, 26.035], [14.36, 1.672, 26.035], [16.36, 15.6, 26.035], [15.437, 12.989, 26.035], [14.513, 10.377, 26.035], [13.59, 7.765, 26.035], [12.667, 5.154, 26.035], [11.743, 2.542, 26.035], [13.744, 16.471, 26.035], [12.821, 13.859, 26.035], [11.897, 11.248, 26.035], [10.974, 8.636, 26.035], [10.051, 6.024, 26.035], [9.127, 3.413, 26.035], [8.204, 0.801, 26.035]]}, "structure_relaxed_by_DFT": {"cell_angstrom": [[8.772, 0.0, 0.0], [2.924, 16.54, 0.0], [0.0, 0.0, 31.535]], "elements": ["O", "O", "O", "O", "In", "In", "O", "O", "In", "In", "In", "In", "O", "O", "In", "In", "O", "O", "O", "O", "In", "In", "O", "O", "O", "O", "O", "O", "In", "In", "In", "In", "O", "O", "O", "O", "O", "O", "In", "In", "O", "O", "O", "O", "In", "In", "O", "O", "In", "In", "In", "In", "O", "O", "In", "In", "O", "O", "O", "O", "In", "In", "O", "O", "O", "O", "O", "O", "In", "In", "In", "In", "O", "O", "O", "O", "O", "O", "In", "In", "O", "O", "O", "O", "In", "In", "O", "O", "In", "In", "In", "In", "O", "O", "In", "In", "O", "O", "O", "O", "In", "In", "O", "O", "O", "O", "O", "O", "In", "In", "In", "In", "O", "O", "O", "O", "O", "O", "In", "In", "O", "O", "O", "O", "In", "In", "O", "O", "In", "In", "In", "In", "O", "O", "In", "In", "O", "O", "O", "O", "In", "In", "O", "O", "O", "O", "O", "O", "In", "In", "In", "In", "O", "O", "O", "O", "O", "O", "In", "In", "Rh", "Rh", "Rh", "Rh", "Rh", "Rh", "Rh", "Rh", "Rh", "Rh", "Rh", "Rh", "Rh", "Rh", "Rh", "Rh", "Rh", "Rh", "Rh", "Rh", "Rh", "Rh", "Rh", "Rh", "Rh", "Rh", "Rh", "Rh", "Rh", "Rh", "Rh", "Rh", "Rh", "Rh", "Rh", "Rh", "Rh", "Rh", "Rh", "Rh", "Rh", "Rh", "Rh", "Rh", "Rh", "Rh", "Rh", "Rh", "Rh", "Rh", "Rh", "Rh", "Rh", "Rh", "Rh", "Rh", "Rh", "Rh", "Rh", "Rh", "Rh", "Rh", "Rh", "Rh", "Rh", "Rh", "Rh", "Rh", "Rh", "Rh", "Rh", "Rh", "Rh", "Rh", "Rh", "Rh"], "positions_angstrom": [[6.474, 0.1, 5.5], [3.55, 8.37, 5.5], [3.742, 2.054, 5.558], [9.59, 10.324, 5.558], [1.669, 1.827, 5.794], [7.517, 10.097, 5.794], [6.102, 5.756, 5.714], [3.178, 14.026, 5.714], [7.3, 16.518, 5.914], [10.224, 8.248, 5.914], [7.316, 4.133, 5.922], [4.392, 12.403, 5.922], [8.435, 2.392, 5.707], [5.511, 10.662, 5.707], [4.131, 6.4, 6.093], [9.979, 14.67, 6.093], [2.006, 6.178, 6.046], [7.853, 14.448, 6.046], [8.055, 8.102, 6.023], [5.131, 16.372, 6.023], [7.132, 1.166, 7.237], [4.208, 9.436, 7.237], [8.353, 5.175, 7.426], [5.429, 13.445, 7.426], [1.941, 2.932, 7.524], [7.789, 11.202, 7.524], [6.291, 3.176, 7.482], [3.367, 11.446, 7.482], [4.176, 2.817, 7.577], [10.024, 11.087, 7.577], [7.106, 6.943, 7.495], [4.182, 15.213, 7.495], [3.883, 4.915, 7.729], [9.731, 13.185, 7.729], [5.008, 0.78, 7.808], [2.084, 9.05, 7.808], [5.048, 7.526, 7.733], [10.895, 15.795, 7.733], [1.675, 5.075, 7.827], [7.523, 13.345, 7.827], [4.986, 16.536, 9.02], [7.91, 8.266, 9.02], [8.08, 1.842, 9.082], [5.156, 10.112, 9.082], [7.514, 3.982, 9.168], [4.59, 12.252, 9.168], [2.256, 6.555, 9.336], [8.103, 14.825, 9.336], [1.457, 2.078, 9.428], [7.304, 10.348, 9.428], [4.402, 6.202, 9.388], [10.25, 14.472, 9.388], [6.542, 5.849, 9.417], [3.618, 14.119, 9.417], [4.179, 0.147, 9.639], [10.027, 8.417, 9.639], [3.604, 2.296, 9.661], [9.452, 10.566, 9.661], [0.834, 4.162, 9.713], [6.682, 12.432, 9.713], [7.118, 7.364, 10.9], [4.194, 15.634, 10.9], [3.786, 4.893, 11.02], [9.634, 13.163, 11.02], [6.711, 3.374, 11.035], [3.787, 11.644, 11.035], [4.91, 7.481, 11.066], [10.757, 15.751, 11.066], [7.508, 1.314, 11.177], [4.584, 9.584, 11.177], [1.66, 5.449, 11.177], [7.508, 13.719, 11.177], [5.421, 0.905, 11.279], [2.497, 9.175, 11.279], [0.954, 1.244, 11.336], [6.802, 9.514, 11.336], [9.199, 7.261, 11.34], [6.275, 15.531, 11.34], [4.584, 2.961, 11.419], [10.432, 11.231, 11.419], [9.462, 4.253, 12.658], [6.532, 12.507, 12.645], [6.8, 6.227, 12.694], [3.885, 14.5, 12.687], [4.576, 6.068, 12.719], [10.435, 14.334, 12.712], [3.353, 1.932, 12.93], [9.19, 10.197, 12.915], [7.314, 4.128, 12.982], [4.383, 12.401, 12.98], [4.391, 0.01, 12.949], [1.455, 8.282, 12.96], [2.488, 6.366, 13.036], [8.35, 14.629, 13.024], [1.266, 2.212, 13.217], [7.107, 10.457, 13.228], [7.825, 2.025, 13.225], [4.897, 10.298, 13.229], [5.162, 4.032, 13.338], [2.235, 12.297, 13.323], [1.246, 5.338, 14.522], [7.108, 13.557, 14.478], [5.43, 1.029, 14.597], [2.47, 9.308, 14.587], [4.867, 7.009, 14.608], [10.749, 15.28, 14.594], [9.185, 7.358, 14.659], [6.284, 15.608, 14.607], [7.095, 6.931, 14.731], [4.193, 15.258, 14.709], [4.178, 2.855, 14.781], [10.008, 11.122, 14.772], [0.965, 0.83, 14.901], [6.79, 9.038, 14.893], [7.903, 4.847, 14.95], [4.982, 13.172, 14.937], [2.067, 3.442, 14.933], [7.883, 11.633, 14.947], [7.523, 0.87, 14.973], [4.564, 9.15, 14.969], [4.896, 4.093, 16.442], [10.812, 12.386, 16.343], [2.257, 6.054, 16.329], [8.137, 14.21, 16.241], [1.613, 8.182, 16.293], [7.507, 16.385, 16.225], [8.013, 2.34, 16.507], [5.129, 10.672, 16.464], [4.38, 6.219, 16.607], [10.247, 14.437, 16.58], [1.409, 2.261, 16.589], [7.281, 10.312, 16.605], [3.524, 1.676, 16.516], [9.427, 10.023, 16.595], [7.04, 4.188, 16.838], [4.181, 12.571, 16.812], [6.497, 6.363, 16.729], [3.605, 14.741, 16.762], [3.712, 8.29, 16.83], [6.692, -0.081, 16.841], [4.161, 2.83, 18.147], [10.0, 11.402, 18.18], [0.946, 1.046, 18.256], [6.604, 8.996, 18.2], [9.398, 7.62, 18.136], [6.632, 15.79, 18.014], [2.185, 3.638, 18.173], [7.798, 11.646, 18.215], [1.609, 5.691, 18.325], [7.38, 13.748, 18.165], [7.539, 1.092, 18.327], [4.522, 9.567, 18.246], [8.368, 5.003, 18.28], [5.35, 13.283, 18.523], [4.357, 6.24, 18.863], [9.8, 13.633, 18.739], [6.317, 2.991, 18.62], [3.458, 11.512, 18.566], [7.366, 7.01, 18.488], [4.586, 15.586, 18.388], [17.288, 13.912, 20.471], [16.376, 11.253, 20.322], [15.34, 8.749, 20.373], [14.453, 6.004, 20.363], [13.543, 3.416, 20.572], [12.648, 0.818, 20.383], [14.646, 14.711, 20.535], [13.551, 12.043, 20.159], [12.738, 9.469, 20.71], [11.864, 6.874, 20.321], [10.953, 4.144, 20.393], [10.011, 1.607, 20.347], [11.98, 15.601, 20.6], [11.056, 13.086, 20.38], [10.166, 10.346, 20.596], [18.12, 7.846, 20.306], [17.065, 5.077, 20.375], [16.158, 2.591, 20.462], [18.184, 16.477, 20.527], [19.022, 14.718, 22.305], [18.065, 12.1, 22.263], [17.131, 9.465, 22.21], [16.239, 6.891, 22.171], [15.328, 4.362, 22.254], [14.378, 1.634, 22.264], [16.392, 15.579, 22.244], [15.482, 12.929, 22.209], [14.593, 10.45, 22.22], [13.684, 7.737, 22.267], [12.649, 5.119, 22.258], [11.766, 2.462, 22.224], [13.797, 16.47, 22.251], [12.85, 13.832, 22.244], [11.937, 11.368, 22.198], [10.961, 8.472, 22.25], [10.086, 5.977, 22.177], [9.152, 3.389, 22.219], [8.224, 0.862, 22.241], [17.24, 13.848, 24.07], [16.317, 11.236, 24.07], [15.393, 8.624, 24.07], [14.47, 6.013, 24.07], [13.547, 3.401, 24.07], [12.623, 0.79, 24.07], [14.624, 14.718, 24.07], [13.7, 12.107, 24.07], [12.777, 9.495, 24.07], [11.854, 6.883, 24.07], [10.93, 4.272, 24.07], [10.007, 1.66, 24.07], [12.008, 15.589, 24.07], [11.084, 12.977, 24.07], [10.161, 10.366, 24.07], [18.009, 7.754, 24.07], [17.086, 5.142, 24.07], [16.163, 2.531, 24.07], [18.163, 16.459, 24.07], [19.01, 14.718, 25.965], [18.086, 12.106, 25.965], [17.163, 9.495, 25.965], [16.24, 6.883, 25.965], [15.316, 4.272, 25.965], [14.393, 1.66, 25.965], [16.394, 15.589, 25.965], [15.47, 12.977, 25.965], [14.547, 10.366, 25.965], [13.624, 7.754, 25.965], [12.7, 5.142, 25.965], [11.777, 2.531, 25.965], [13.777, 16.459, 25.965], [12.854, 13.848, 25.965], [11.931, 11.236, 25.965], [11.007, 8.624, 25.965], [10.084, 6.013, 25.965], [9.161, 3.401, 25.965], [8.237, 0.79, 25.965]]}, "notes_on_the_results": {"known_limit": "The work to part is the strained film's, while the metal's surface energy is the unstrained one. The contact angle, the cap on the work of adhesion and any interface energy therefore mix the two, and may be biased where the strain changes the film's area by over 5%, as it does in this cell. The size of that bias wasn't calculated. The size of a negative barrier is unsure. Such a value says only that this method finds no barrier, with r²SCAN+rVV10's Fermi level above even HSE06's bulk conduction edge. Electrons can then enter the ceramic and bend its bands over 1 to 3 nm, so the value depends on the depth at which it's read, which here is the middle of a thin slab. On TiO₂ and titanates, and less so on NaTaO₃ and WO₃, a negative value may come more from the line-up than from bending, as it depends on which atoms place the edge. Which atoms place the edge correctly wasn't established.", "warnings": ["The ceramic's highest atom, from which the height is taken, is one O that stands 0.35 Å higher than the top of the bare face. It needn't have risen alone."]}, "run_times": ["search of a film's placings with PET-MAD (236 atoms): 160 s on 16 vCPUs (Intel Xeon).", "r²SCAN+rVV10 relaxation of a slab (236 atoms): 789 s on 60 vCPUs (AMD EPYC).", "r²SCAN+rVV10 relaxation of a slab, 4 runs (76 to 160 atoms): 74 to 2,130 s each on 16 vCPUs (AMD EPYC, Intel Xeon).", "r²SCAN+rVV10 levels of a slab (236 atoms): 172 s on 60 vCPUs (Intel Xeon)."]}